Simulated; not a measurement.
{"formula": "AgNiAlF6", "space_group": "P-31c", "property": "band gap", "method": {"name": "HSE06, without phonons or spin–orbit coupling", "program": "dft", "known_error": "In our tests on 44 magnetic insulators of 3d metals, HSE06 missed the measured gap, mostly an edge of absorption, by 0.7 eV on average, and was usually too wide."}, "notes": ["Excitations within a partly filled d shell can absorb light far below this gap.", "The remaining notes are on the crystal's structure and ground state.", "r²SCAN+U can choose the wrong magnetic order, or give one to a crystal that really has none."], "caution": "The crystal's structure or ground state is in some doubt; see the notes after the results.", "structure": {"cell": {"a": 5.107, "c": 10.384}, "sites": [["Ag", "2b", 0, 0, 0], ["Ni", "2c", "1/3", "2/3", 0.25], ["Al", "2d", "2/3", "1/3", 0.25], ["F", "12i", 0.0284, 0.385, 0.6517]], "relaxed_in": "r²SCAN+U (U = 2.4 eV on Ni)", "starting_structure": "a calculated one from the Alexandria database"}, "values": {"band_gap_eV": 4.9, "gap_type": "direct", "valence_top_at": "Γ", "conduction_bottom_at": "Γ", "least_direct_gap_eV": 4.9, "sizes_of_the_largest_moments_within_atomic_spheres_μB": {"Ni": 1.76}}, "ground_state": {"method": "r²SCAN+U", "program": "dft", "energy_above_hull_meV_per_atom": 36, "band_gap_eV": 3.29, "magnetic_order": "ferromagnetic", "kind_of_order_is_decided_in_this_method": false}, "notes_on_the_results": {"notes": ["Both edges belong to the majority spin.", "The remaining notes are on the crystal's structure and ground state.", "The magnetic order is undecided, since the lowest states are too close to rank with confidence."]}, "run_times": {"this_property": ["HSE06 single point with band energies (18 atoms, 32 k-points, bands at 3 k-points, spin-polarised): 51 s on 16 vCPUs (AMD EPYC)."]}}